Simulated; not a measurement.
{"material": "Y2Rh3Sn5", "space_group": "Cmc2_1 (36)", "method": "Plane-wave PAW DFT in our DFT code, on a perfect, fully ordered crystal, which may really be disordered, or stable only at another pressure or temperature. The main method, r²SCAN, relaxed it at 0 K within its space group, and searched its primitive cell for a lower electronic or magnetic state. Its Fermi surface is in r²SCAN, PBEsol, LAK (the meta-GGA of Lebeda, Aschebrock and Kümmel), HSE06 and r²SCAN with spin–orbit coupling, all from that structure and any moments, with no further search. Spin–orbit coupling is left out unless it's named. The interpolated bands were cut into sheets at a row of energies, for a thermal mean at 295 K, and Chambers's formula was summed over the electrons' semiclassical orbits on them, without magnetic breakdown. Except in any section on phonons, the scattering isn't calculated. Every state is assumed to have either the same mean free path λ or the same relaxation time, whose size then cancels from the weak-field Hall coefficient. In r²SCAN with spin–orbit coupling the sheets are the program's coarser ones, since the run with the usual ones failed. The Hall tensors for assumed scattering in r²SCAN with spin–orbit coupling, at 295 K, and any bands' parts of them, come instead from further runs, in which our own code summed the weak-field limit of Chambers's formula over the sheets' triangles, with no orbits. Those sheets were cut at the usual accuracy.", "definitions": "The Hall tensor R is that of E = (R B) × J, and is negative for electrons. Its mean is a third of its trace. The Hall density is 1/|eR|, from that mean, and counts the carriers only for a single round pocket. ρλ is the resistivity times an equal path, and its mean is that of the mean conductivity. The Hall mobility is the size of the mean R over the mean resistivity, so in an anisotropic metal it mixes directions. It's left out where the anisotropy is extreme, or puts it above the mobility for every choice of axes. The ballistic conductance is per area of the named plane. x lies along a, y in the plane of a and b, and z at right angles to both.", "tests": "Our tests, as shares of a Hall tensor's largest component (or of 0.5e-10 m³/C, if that is more), for assumed scattering: in the main method, finer meshes and sheets moved about 4,000 metals' tensors at 0 K by a median 0.3%, about one in 100 by over 10%, and the worst by 56%. Our own sum over the triangles stands in for the orbits where the usual sheets failed, where ρλ differs over tenfold between directions, or where the tensors at 0 and 295 K lie very far apart. In PBEsol, VASP with BoltzTraP2 repeated 131 cells of up to 8 atoms within a median 2.5% for equal paths and 5% for equal times, though a tenth were over about 20% off, and the worst 73%. The finer settings moved the mean transverse magnetoresistance at 100 T nm by a median 0.3% of itself and up to 20%, where it's over 0.001%. HSE06's k-mesh is twice as coarse as the others', and neither it nor the phonons' meshes were tested.", "lab_check": "Our Hall coefficients missed their lab check, which was fixed beforehand for equal paths. In 15 nonmagnetic compounds at room temperature, two of them silicides and none an aluminide, the main method's differed from the measured ones by a median 59%, with one sign wrong, and 5 of 14 elements' signs were wrong too. For equal times the compounds' differed by 57%, with no sign wrong. With the phonons' own scattering they differed by 39%, with no sign wrong, in the 14 that gave a value. Most of the measurements are of films or were read off figures, and three doubtful ones were left out. Other studies of three of our worst misses, which we looked for only afterwards, differ from those used by up to tenfold and lie nearer to ours, so these figures may overstate our errors up to twofold.", "doubts": ["Some of these results are doubtful; see the notes after them."], "with_the_phonons'_scattering": "Its phonons weren't calculated, so its stability is unchecked too.", "Hall_coefficient_at_295_K_for_assumed_scattering_1e-10_m3_C": {"r²SCAN": {"equal_mean_free_paths": {"field along a": 10.9, "field along b": 4.23, "field along c": 3.67, "mean": 6.26}, "equal_relaxation_times": {"field along a": 8.15, "field along b": 3.34, "field along c": 6.72, "mean": 6.07}}, "PBEsol": {"equal_mean_free_paths": {"field along a": 9.15, "field along b": 4.02, "field along c": 3.08, "mean": 5.42}, "equal_relaxation_times": {"field along a": 8.5, "field along b": 3.07, "field along c": 5.91, "mean": 5.83}}, "LAK": {"equal_mean_free_paths": {"field along a": 8.48, "field along b": 4.24, "field along c": 4.04, "mean": 5.59}, "equal_relaxation_times": {"field along a": 5.74, "field along b": 3.24, "field along c": 6.67, "mean": 5.22}}, "HSE06": {"equal_mean_free_paths": {"field along a": 8.56, "field along b": 4.2, "field along c": 3.1, "mean": 5.28}, "equal_relaxation_times": {"field along a": 6.06, "field along b": 3.3, "field along c": 6.07, "mean": 5.14}}, "r²SCAN with spin–orbit coupling": {"equal_mean_free_paths": {"field along a": 9.47, "field along b": 4.2, "field along c": 4.02, "mean": 5.9}, "equal_relaxation_times": {"field along a": 7.75, "field along b": 3.44, "field along c": 5.95, "mean": 5.71}}}, "its_mean_for_equal_paths": {"sign": "All 5 methods with a value have it positive, though they share that assumption.", "range_across_methods_1e-10_m3_C": 0.98, "as_percent_of_their_mean_size": 17.0}, "from_that_mean": {"r²SCAN": {"sign": "as of holes", "Hall_density_1e22_per_cm3": 0.997, "Hall_density_per_atom": 0.21, "Hall_mobility_for_each_nm_of_path_cm2_V_s": 2.74}, "PBEsol": {"sign": "as of holes", "Hall_density_1e22_per_cm3": 1.15, "Hall_density_per_atom": 0.242, "Hall_mobility_for_each_nm_of_path_cm2_V_s": 2.37}, "LAK": {"sign": "as of holes", "Hall_density_1e22_per_cm3": 1.12, "Hall_density_per_atom": 0.235, "Hall_mobility_for_each_nm_of_path_cm2_V_s": 2.44}, "HSE06": {"sign": "as of holes", "Hall_density_1e22_per_cm3": 1.18, "Hall_density_per_atom": 0.248, "Hall_mobility_for_each_nm_of_path_cm2_V_s": 2.32}, "r²SCAN with spin–orbit coupling": {"sign": "as of holes", "Hall_density_1e22_per_cm3": 1.06, "Hall_density_per_atom": 0.222, "Hall_mobility_for_each_nm_of_path_cm2_V_s": 2.54}}, "by_band_in_r²SCAN_for_equal_paths": {"about": "The bands near the Fermi level, upwards in energy, but for those with next to no part. Two that a screw axis sticks together on a face of the zone count as one.", "bands": [{"percent_of_the_conductivity": 10.1, "part_of_the_mean_Hall_coefficient_1e-10_m3_C": 6.76}, {"percent_of_the_conductivity": 37.6, "part_of_the_mean_Hall_coefficient_1e-10_m3_C": -0.355}, {"percent_of_the_conductivity": 25.9, "part_of_the_mean_Hall_coefficient_1e-10_m3_C": -0.3}, {"percent_of_the_conductivity": 26.4, "part_of_the_mean_Hall_coefficient_1e-10_m3_C": 0.152}]}, "magnetoresistance": {"about": "The rise of the resistivity in a field, in % and to no finer than 0.001, for equal paths. It depends only on the field times the path. A mean is over fields and currents along x, y and z. These values have no lab check.", "transverse_mean": {"r²SCAN": {"100 T nm": 3.6, "1000 T nm": 80.0}, "PBEsol": {"100 T nm": 3.8, "1000 T nm": 85.0}, "LAK": {"100 T nm": 3.6, "1000 T nm": 79.0}, "HSE06": {"100 T nm": 3.6, "1000 T nm": 82.0}, "r²SCAN with spin–orbit coupling": {"100 T nm": 4.1, "1000 T nm": 85.0}}, "longitudinal_mean": {"r²SCAN": {"100 T nm": 1.4, "1000 T nm": 22.0}, "PBEsol": {"100 T nm": 1.5, "1000 T nm": 25.0}, "LAK": {"100 T nm": 1.4, "1000 T nm": 23.0}, "HSE06": {"100 T nm": 1.4, "1000 T nm": 23.0}, "r²SCAN with spin–orbit coupling": {"100 T nm": 1.3, "1000 T nm": 21.0}}, "in_r²SCAN_at_100_T_nm": {"field along x": {"current along x": 0.083, "current along y": 4.8, "current along z": 1.4}, "field along y": {"current along x": 0.41, "current along y": 2.9, "current along z": 4.5}, "field along z": {"current along x": 0.2, "current along y": 10.0, "current along z": 1.0}}}, "Fermi_surface": {"r²SCAN": {"rho_lambda_1e-16_ohm_m2": {"along a": 10.8, "along b": 91.3, "along c": 36.5, "mean": 22.9}, "mean_speed_1e5_m_s": 4.82, "ballistic_conductance_1e15_S_m2": {"(001)": 0.22, "(100)": 0.522, "(010)": 0.131, "(110)": 0.515, "(101)": 0.472, "(011)": 0.217, "(111)": 0.467}}, "PBEsol": {"rho_lambda_1e-16_ohm_m2": {"along a": 10.7, "along b": 89.2, "along c": 36.8, "mean": 22.8}, "mean_speed_1e5_m_s": 4.43, "ballistic_conductance_1e15_S_m2": {"(001)": 0.219, "(100)": 0.524, "(010)": 0.135, "(110)": 0.517, "(101)": 0.473, "(011)": 0.217, "(111)": 0.469}}, "LAK": {"rho_lambda_1e-16_ohm_m2": {"along a": 10.7, "along b": 97.3, "along c": 36.9, "mean": 22.9}, "mean_speed_1e5_m_s": 4.95, "ballistic_conductance_1e15_S_m2": {"(001)": 0.219, "(100)": 0.524, "(010)": 0.126, "(110)": 0.517, "(101)": 0.473, "(011)": 0.216, "(111)": 0.468}}, "HSE06": {"rho_lambda_1e-16_ohm_m2": {"along a": 10.6, "along b": 101.0, "along c": 36.7, "mean": 22.8}, "mean_speed_1e5_m_s": 5.68, "ballistic_conductance_1e15_S_m2": {"(001)": 0.223, "(100)": 0.529, "(010)": 0.126, "(110)": 0.522, "(101)": 0.477, "(011)": 0.22, "(111)": 0.473}}, "r²SCAN with spin–orbit coupling": {"rho_lambda_1e-16_ohm_m2": {"along a": 10.7, "along b": 96.7, "along c": 38.9, "mean": 23.2}, "mean_speed_1e5_m_s": 4.7, "ballistic_conductance_1e15_S_m2": {"(001)": 0.208, "(100)": 0.519, "(010)": 0.125, "(110)": 0.513, "(101)": 0.468, "(011)": 0.205, "(111)": 0.464}}}, "at_0_K": {"Hall_coefficient_1e-10_m3_C": {"r²SCAN": {"equal_mean_free_paths": {"field along a": 12.8, "field along b": 4.72, "field along c": 3.83, "mean": 7.13}, "equal_relaxation_times": {"field along a": 8.66, "field along b": 3.32, "field along c": 7.35, "mean": 6.44}}}, "largest_change_of_a_component_with_finer_meshes_and_sheets_in_r²SCAN": {"equal_mean_free_paths": {"1e-10_m3_C": 0.11, "percent_of_the_largest_component": 0.9}, "equal_relaxation_times": {"1e-10_m3_C": 0.028, "percent_of_the_largest_component": 0.3}}}, "copper_calculated_likewise": {"Hall_coefficient_at_295_K_1e-10_m3_C": {"with_the_phonons'_scattering": {"r²SCAN": -0.399, "PBEsol": -0.389, "RPBE": -0.477}, "equal_mean_free_paths": {"r²SCAN": -0.357, "PBEsol": -0.358, "LAK": -0.35, "HSE06": -0.375}, "equal_relaxation_times": {"r²SCAN": -0.452, "PBEsol": -0.453, "LAK": -0.444, "HSE06": -0.472}}, "transverse_magnetoresistance_at_100_T_nm_percent": {"r²SCAN": 0.027, "PBEsol": 0.027, "LAK": 0.027, "HSE06": 0.028}}, "structure_in_r²SCAN": {"conventional_cell": {"lengths_A": [4.4135, 26.378, 7.2226], "angles_deg": [90.0, 90.0, 90.0]}, "primitive_vectors_A": [[2.2067, -13.189, 0.0], [2.2067, 13.189, 0.0], [0.0, 0.0, 7.2226]], "fractional_sites": [["Y", 0.9756, 0.0244, 0.9996], ["Y", 0.0244, 0.9756, 0.4996], ["Y", 0.672, 0.328, 0.0197], ["Y", 0.328, 0.672, 0.5197], ["Rh", 0.8937, 0.1063, 0.7445], ["Rh", 0.1063, 0.8937, 0.2445], ["Rh", 0.7225, 0.2775, 0.528], ["Rh", 0.2775, 0.7225, 0.028], ["Rh", 0.5506, 0.4494, 0.7782], ["Rh", 0.4494, 0.5506, 0.2782], ["Sn", 0.9037, 0.0963, 0.3744], ["Sn", 0.0963, 0.9037, 0.8744], ["Sn", 0.7949, 0.2051, 0.8137], ["Sn", 0.2051, 0.7949, 0.3137], ["Sn", 0.7898, 0.2102, 0.2404], ["Sn", 0.2102, 0.7898, 0.7404], ["Sn", 0.6199, 0.3801, 0.4926], ["Sn", 0.3801, 0.6199, 0.9926], ["Sn", 0.5474, 0.4526, 0.1614], ["Sn", 0.4526, 0.5474, 0.6614]]}, "notes_on_the_results": {"doubts": ["In HSE06 the program warned of a possible lower state, with a gap or unpaired spins, though true metals can get that warning too. None was searched for.", "In r²SCAN its ρλ differs 8.5-fold between directions, so a polycrystal's Hall coefficient can lie far from this mean."]}, "run_times": ["relaxation of the crystal in our DFT code, with no result as it ran out of memory: 652 s on 32 vCPUs (AMD EPYC).", "relaxation of the crystal in our DFT code, with no result as it ran out of memory: 1,615 s on 60 vCPUs (Intel Xeon).", "r²SCAN relaxation of the crystal, with a search for lower electronic states, in our DFT code (20 atoms): 777 s on 32 vCPUs (Intel Xeon).", "r²SCAN Fermi sheets at 295 K, with their orbits in a magnetic field, in our DFT code (20 atoms): 519 s on 16 vCPUs (Intel Xeon).", "r²SCAN Fermi sheets at 0 K, with their orbits in a magnetic field, in our DFT code, 2 runs (20 atoms): 147 to 327 s each on 16 vCPUs (AMD EPYC).", "PBEsol Fermi sheets at 295 K, with their orbits in a magnetic field, in our DFT code (20 atoms): 257 s on 16 vCPUs (AMD EPYC).", "LAK Fermi sheets at 295 K, with their orbits in a magnetic field, in our DFT code (20 atoms): 629 s on 16 vCPUs (AMD EPYC 9755).", "HSE06 Fermi sheets at 295 K, with their orbits in a magnetic field, in our DFT code (20 atoms): 2,340 s on 16 vCPUs (Intel Xeon).", "r²SCAN with spin–orbit coupling Fermi sheets at 295 K, with their orbits in a magnetic field, in our DFT code, in which at least one calculation stopped for want of memory, 2 runs: 284 to 791 s each on 16 vCPUs (AMD EPYC, Intel Xeon).", "r²SCAN with spin–orbit coupling Fermi sheets at 295 K, with their orbits in a magnetic field, in our DFT code (20 atoms): 749 s on 32 vCPUs (AMD EPYC 9755).", "r²SCAN with spin–orbit coupling Fermi sheets at 295 K, for the sum over their triangles, in our DFT code, in which at least one calculation stopped for want of memory, 2 runs: 438 to 483 s each on 16 vCPUs (Intel Xeon).", "r²SCAN with spin–orbit coupling Fermi sheets at 295 K, for the sum over their triangles, in our DFT code, 2 runs (20 atoms): 471 to 7,166 s each on 32 vCPUs (AMD EPYC).", "r²SCAN with spin–orbit coupling Fermi sheets at 295 K, for the sum over their triangles, in our DFT code, in which at least one calculation stopped for want of memory (20 atoms): 1,150 s on 32 vCPUs (Intel Xeon)."]}